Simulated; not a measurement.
{"formula": "Pd3Au2B", "space_group": "Immm", "property": "relaxed structure and formation energy", "method": {"name": "r²SCAN", "program": "dft", "known_error": "On alloys and other crystals with few anions or none in our tests, it missed measured formation enthalpies by 0.05 eV per atom and volumes by 1.5% on average. Its competing phases and elements may have used any of our builds. Put on one zero, their energies agreed within 0.13 meV per atom in nine of ten, but about one magnetic run in fifty ended in another state."}, "notes": ["A learned potential took the relaxation's first steps, and DFT finished it. No distortion of lower symmetry was looked for, except any that an order of spins or orbitals brings, so the crystal may be unstable against one.", "The values with spin–orbit coupling rest on a further run, with no atom moved. All the others leave it out.", "The hull is built from a list of measured and predicted phases of these elements, in the same method. Most of those were relaxed by a learned potential and then loosely by DFT, which in a few left the potential's cell as it was.", "In our tests the cohesive energies of 22 transition metals missed by 0.4 eV per atom on average, and a compound carries its elements' errors in proportion.", "The states at the Fermi level are averaged over about 0.1 eV.", "A label such as Pd1 counts that element's sites, in the structure's order.", "The formation energy is relative to fcc Pd (ferromagnetic in r²SCAN, unlike the real metal; the moments lower that metal by about 10 meV per Pd atom), fcc Au and α-rhombohedral B.", "Our list of phases has no other structure of this formula, so none was compared."], "values": {"formation_energy_eV_per_atom": -0.171, "energy_above_hull_meV_per_atom": 23, "cohesive_energy_eV_per_atom": 4.39, "band_gap_eV": 0.0, "states_at_fermi_level_per_eV_per_atom": 0.3, "unenhanced_sommerfeld_coefficient_mJ_per_K2_per_mol_of_atoms": 0.71, "density_g_per_cm3": 13.56, "volume_Å3_per_atom": 14.78, "magnetic_order": "none", "formation_energy_with_spin_orbit_eV_per_atom": -0.168, "band_gap_with_spin_orbit_eV": 0.0, "states_at_fermi_level_with_spin_orbit_per_eV_per_atom": 0.31, "dimensions_of_bonding": 3, "is_polar": false, "nearest_neighbours_Å": {"Pd–B": 2.08, "Pd–Au": 2.81}, "neighbours": {"Pd1": "2 B at 2.11 Å (180° apart), 2 Au at 2.85 Å and 10 Pd at 2.96 Å", "Pd2": "2 B at 2.08 Å (91° apart), 5 Au (1 at 2.81 and 4 at 2.92 Å) and 7 Pd (1 at 2.92 and 6 at 2.96 Å)", "Au": "6 Pd (1 at 2.81, 1 at 2.85 and 4 at 2.92 Å) and 6 Au (4 at 2.94 and 2 at 2.96 Å) [cuboctahedron]", "B": "6 Pd (4 at 2.08 and 2 at 2.11 Å) [BPd₆ octahedron]"}, "lowest_mixture_of_other_formulas": [{"formula": "Pd2B", "space_group": "Pnnm", "share_of_atoms": 0.462, "formation_energy_eV_per_atom": -0.277, "structure_is_from": "the Materials Project"}, {"formula": "Pd3Au8", "space_group": "C2/m", "share_of_atoms": 0.423, "formation_energy_eV_per_atom": -0.099, "structure_is_from": "Alexandria"}, {"formula": "Pd6Au2B", "space_group": "C2/m", "share_of_atoms": 0.115, "formation_energy_eV_per_atom": -0.213, "structure_is_from": "our own calculations"}], "energy_above_that_mixture_meV_per_atom": 23}, "structure": {"cell": {"a": 2.957, "b": 4.215, "c": 14.227}, "sites": [["Pd", "2a", 0, 0, 0], ["Pd", "4i", 0, 0, 0.3974], ["Au", "4i", 0, 0, 0.2], ["B", "2d", 0.5, 0, 0.5]], "relaxed_in": "r²SCAN", "before_relaxation": {"source": "a calculated one from the Alexandria database", "space_group": "Immm", "cell": {"a": 2.996, "b": 4.247, "c": 14.36}, "sites": [["Pd", "2a", 0, 0, 0], ["Pd", "4i", 0, 0, 0.3977], ["Au", "4i", 0, 0, 0.1999], ["B", "2d", 0.5, 0, 0.5]]}}, "notes_on_the_results": {"notes": ["No lower state came from starting with parallel spins."]}, "run_times": {"relaxation_and_ground_state": ["The learned potential PET-MAD, first guess at the structure, which DFT may not use (6 atoms): 15 s on 4 vCPUs (AMD EPYC).", "r²SCAN single point, 5 runs (6 atoms): from 9 s (96 k-points, spin-polarised) to 20 s (960 k-points) on 4 vCPUs (AMD EPYC), summing to 68 s.", "r²SCAN relaxation (6 atoms, 405 k-points, 5 steps): 19 s on 4 vCPUs (AMD EPYC).", "r²SCAN relaxation (6 atoms, 960 k-points, 5 steps): 11 s on 16 vCPUs (AMD EPYC).", "r²SCAN single point with band energies (6 atoms, 480 k-points, bands at 428 k-points): 9 s on 16 vCPUs (AMD EPYC).", "r²SCAN single point with density of states (6 atoms, 200 k-points, 1,600-point k-mesh for the density of states): 16 s on 4 vCPUs (AMD EPYC).", "r²SCAN+SOC single point with density of states (6 atoms, 200 k-points, 1,600-point k-mesh for the density of states): 19 s on 16 vCPUs (AMD EPYC).", "Together these used 18 vCPU-minutes."]}}